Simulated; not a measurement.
{"formula": "Nb2O5", "space_group": "C2/c", "property": "a dopant's or impurity's charge states, levels and formation energy", "of": {"defect": "C on Nb's site"}, "series": ["Guests on Nb's site in Nb2O5 (C2/c)", "C on Nb's site in different crystals"], "results": {"r²SCAN": {"method": {"name": "r²SCAN supercell at one k-point, searched from several starting structures in PBEsol, corrected for its size, and set against HSE06's band edges, with the energies of the states that are stable or nearly so from a larger supercell of 168 atoms", "program": "VASP 6.6.1 for the supercells and the alignment of the band edges, and our DFT code for the host's permittivities, gap in HSE06 and competing phases, with our own scripts for the search, the relaxations and the size correction", "known_error": "As it's run here, 23 levels of single acceptors were 0.20 eV from measured ones on average, or 48% of their mean depth, and mostly too deep. It gave no value for 1 more, which may be the harder ones. The tests of the method as it's run here weren't blind: the calculation, and our rules for which values count, were refined after results on those cases had been seen, though nothing was fitted to them. With earlier builds and no larger supercell, a blind test missed our pass mark on 15 acceptors, whose depths were 0.20 eV from measured ones on average (75% of the mean depth), and mostly too large. Formation energies were checked only for 8 interstitial 3d metals in Si, and were 0.43 eV (16%) from measured ones on average, and mostly too low.", "formation_energies": "They are VASP's, all raised by 0.40 eV, which is our DFT code's difference from it on single points at a charge of −1, each with its own elements. That is because VASP's PAW files here are lighter. The codes' difference can change with the guest's valence and bonds, so at another charge most of that shift may not apply."}, "values": {"host_band_gap_in_HSE06_eV": 4.06, "stable_charges": [3, -1], "transition_levels": [{"charges": "+3/-1", "above_valence_band_eV": 1.63, "below_conduction_band_eV": 2.43}], "formation_energy_with_fermi_level_at_valence_band_top_eV": {"+3": -2.12, "+2": -0.15, "+1": 1.73, "-1": 4.4}, "formation_energy_with_fermi_level_in_mid_gap_eV": 2.37, "growth_for_these_energies": {"favours_the_defect": "most", "chemical_potentials_from_elements_at_0_K_eV": {"C": -1.89, "Nb": -7.36}, "in_equilibrium_with": ["O₂ gas at 1000 K and 1 bar", "solid CO₂ from the Materials Project"]}, "unpaired_electrons": {"+3": 2, "-1": 0}, "further_charges_may_be_stable": true}, "bader_charges": {"method": "Bader's partition of r²SCAN's density in our DFT code, on VASP's structures and spins, in units of e. They are usually much smaller than formal charges.", "by_the_cell's_charge": {"+3": {"guest": 2.36, "atom_that_it_replaces": 2.88, "nearest_neighbours": [{"element": "O", "count": 3, "mean_charge": -1.22, "in_the_perfect_crystal": -1.15}]}, "−1": {"guest": 2.37, "atom_that_it_replaces": 2.88, "nearest_neighbours": [{"element": "O", "count": 3, "mean_charge": -1.22, "in_the_perfect_crystal": -1.09}]}}}, "second_code": {"method": "Our DFT code repeated the stable states in r²SCAN as single points on VASP's structures and spins, with its own PAW files and its own energies of the elements. It then searched each for a lower electronic state, with the spin free and the atoms held. The structures, the band edges, any change in a larger supercell and any hydrogen-like estimate are taken from the first calculation, so those aren't checked.", "levels_above_valence_band": {"(+3/−1)": {"VASP_eV": 1.63, "dft_eV": 1.63, "difference_as_percent_of_the_gap": -0.1}}, "formation_energy_from_the_elements_in_mid_gap": {"VASP_eV": 7.44, "dft_eV": 7.84, "difference_as_percent": 5.4}, "search_by_charge": {"+3": "It found no state more than 0.05 eV lower.", "−1": "It found no state more than 0.05 eV lower."}}}, "HSE06": {"method": {"name": "HSE06 supercell at one k-point, with the atoms relaxed from where r²SCAN left them after a search in PBEsol, and corrected for its size, with r²SCAN's changes of energy in a larger supercell of 168 atoms", "program": "Our DFT code, after the semilocal runs in VASP 6.6.1, with our own scripts for the search, the relaxations and the size correction", "known_error": "As it's run here, 22 levels of single acceptors were 0.12 eV from measured ones on average, or 29% of their mean depth. It gave no value for 2 more, which may be the harder ones. The tests of the method as it's run here weren't blind: the calculation, and our rules for which values count, were refined after results on those cases had been seen, though nothing was fitted to them."}, "values": {"host_band_gap_eV": 4.08, "stable_charges": [3, -1], "transition_levels": [{"charges": "+3/-1", "above_valence_band_eV": 1.73, "below_conduction_band_eV": 2.35}], "further_charges_may_be_stable": true}}, "DD-RSH-CAM": {"method": {"name": "DD-RSH-CAM supercell at one k-point, with the atoms relaxed from where r²SCAN left them after a search in PBEsol, and corrected for its size, with r²SCAN's changes of energy in a larger supercell of 168 atoms", "program": "Our DFT code, after the semilocal runs in VASP 6.6.1, with our own scripts for the search, the relaxations and the size correction", "known_error": "As it's run here, 20 levels of single acceptors were 0.53 eV from measured ones on average, or 122% of their mean depth, and mostly too deep. We count that as a miss. It gave no value for 4 more, which may be the harder ones. The tests of the method as it's run here weren't blind: the calculation, and our rules for which values count, were refined after results on those cases had been seen, though nothing was fitted to them."}, "values": {"host_band_gap_eV": 4.82, "stable_charges": [3, -1], "transition_levels": [{"charges": "+3/-1", "above_valence_band_eV": 2.39, "below_conduction_band_eV": 2.42}], "further_charges_may_be_stable": true}}}, "agreement": "The functionals r²SCAN, HSE06 and DD-RSH-CAM agree that this defect can turn positive (a donor level) or negative (an acceptor level), and that it is stable at a charge of +3 and −1. A level counts here however deep it is, and needn't dope the crystal. Further charges may be stable in each. The one level that can be compared is (+3/−1): r²SCAN, HSE06 and DD-RSH-CAM put it 40%, 42% and 50% of the way up their gaps, and differ by 10% of the gap. These results aren't independent: the hybrids start from r²SCAN's structures and spins, or from each other's, and try no other charge, and r²SCAN takes HSE06's band edges.", "formation_energy_from_the_elements_in_mid_gap": {"about": "The guest comes from its element at 0 K, and any atom that it replaces returns to its own, so no compound limits their chemical potentials. The Fermi level is in the middle of HSE06's gap, and each method has its own lowest charge there. The elements have r²SCAN's structures and magnetic orders in each method, but for weak moments and moves worth under 0.05 eV, and any change that r²SCAN found in a larger supercell is added in each. Unless it's noted otherwise, the r²SCAN and rev-vdW-DF2 values are VASP's, shifted by our DFT code's difference from it on single points in r²SCAN. The HSE06 value comes from the same code and supercells as its levels, with no dispersion forces. The rev-vdW-DF2 value comes from single points in VASP on r²SCAN's structures and spins, at each charge within 0.5 eV of the lowest in r²SCAN. HSE06's and rev-vdW-DF2's formation energies haven't been checked against measurements. HSE06's value rests on elemental Nb, and a hybrid is poorly suited to a metal with partly filled d bands. The shift of VASP's values is 0.40 eV upwards.", "r²SCAN": {"program": "VASP, shifted towards our DFT code", "charge": -1, "energy_eV": 7.84}, "HSE06": {"program": "our DFT code", "charge": -1, "energy_eV": 7.47, "by_charge_with_fermi_level_at_valence_band_top_eV": {"+3": 2.6, "−1": 9.51}}, "rev-vdW-DF2": {"program": "VASP, shifted towards our DFT code", "charge": -1, "energy_eV": 7.36}, "agreement": {"on_the_sign": "they agree", "spread_eV": 0.48, "spread_as_percent_of_the_mean_size": 6}}, "explaining_quantities": {"about": "These are for the first supercell, and the charges that came out stable, except those whose energy is only an estimate. Each functional relaxes from the last one's structure, and stops once it's predicted to gain under 8 meV more (16 in r²SCAN, after its first step), so distances may be a few hundredths of an Å off its own minimum, or still the last one's. One k-point can split bonds that should be equal, by as much as 6% for a soft centre in a narrow gap, and so a splitting of that size doesn't show a real distortion. A guest's move off its site may be false too. Orbitals are Kohn–Sham ones at the supercell's one k-point, which misses the band edges, and count from that functional's own valence-band top with no correction for the cell's charge, so they aren't transition levels. The nearest atoms needn't all be bonded.", "host_band_edges_on_r²SCAN's_structure_with_the_mean_potentials_aligned": {"r²SCAN": {"valence_band_top_eV": 0.0, "conduction_band_bottom_eV": 3.01}, "HSE06": {"valence_band_top_eV": -0.7, "conduction_band_bottom_eV": 3.36}}, "host_static_permittivity_in_r²SCAN_principal_values": [17.1, 30.3, 58.0], "r²SCAN": {"moments_and_shares": "within VASP's atomic spheres", "nearest_atoms_of_the_replaced_atom_Å": {"O": [1.82, 1.93, 1.96, 2.06, 2.13, 2.23]}, "by_charge": {"+3": {"nearest_atoms_Å": {"O": [1.29, 1.29, 1.31, 2.63, 2.77, 2.86]}, "guest_off_its_site_Å": 1.53, "largest_move_of_a_host_atom_Å": 1.45, "the_cell's_moment_μB": 2, "moment_on_the_guest_μB": 0.0, "highest_filled_orbital": {"eV": 0.02, "percent_on_the_guest": 0}, "lowest_empty_orbital": {"eV": 1.94, "percent_on_the_guest": 0}}, "-1": {"nearest_atoms_Å": {"O": [1.25, 1.31, 1.32, 2.51, 2.92], "Nb": [2.93]}, "guest_off_its_site_Å": 1.13, "largest_move_of_a_host_atom_Å": 0.51, "the_cell's_moment_μB": 0, "highest_filled_orbital": {"eV": -0.06, "percent_on_the_guest": 0}, "lowest_empty_orbital": {"eV": 3.02, "percent_on_the_guest": 1}}}}, "HSE06": {"moments_and_shares": "Hirshfeld's and Voronoi's, in our DFT code", "nearest_atoms_of_the_replaced_atom_Å": {"O": [1.78, 1.91, 1.94, 2.07, 2.12]}, "by_charge": {"+3": {"nearest_atoms_Å": {"O": [1.27, 1.27, 1.3, 2.61, 2.81]}, "guest_off_its_site_Å": 1.6, "largest_move_of_a_host_atom_Å": 1.38, "the_cell's_moment_μB": 2, "moment_on_the_guest_μB": 0.0, "highest_filled_orbital": {"eV": 0.0, "percent_on_the_guest": 0}, "lowest_empty_orbital": {"eV": 3.56, "percent_on_the_guest": 1}}, "-1": {"nearest_atoms_Å": {"O": [1.23, 1.29, 1.33, 2.55], "Nb": [2.93]}, "guest_off_its_site_Å": 1.17, "largest_move_of_a_host_atom_Å": 0.45, "the_cell's_moment_μB": 0, "highest_filled_orbital": {"eV": -0.1, "percent_on_the_guest": 0}, "lowest_empty_orbital": {"eV": 4.24, "percent_on_the_guest": 1}}}}, "DD-RSH-CAM": {"moments_and_shares": "Hirshfeld's and Voronoi's, in our DFT code", "nearest_atoms_of_the_replaced_atom_Å": {"O": [1.77, 1.9, 1.94, 2.06, 2.12]}, "by_charge": {"+3": {"nearest_atoms_Å": {"O": [1.26, 1.26, 1.28, 2.62, 2.81]}, "guest_off_its_site_Å": 1.64, "largest_move_of_a_host_atom_Å": 1.37, "the_cell's_moment_μB": 2, "moment_on_the_guest_μB": 0.0, "highest_filled_orbital": {"eV": -0.01, "percent_on_the_guest": 0}, "lowest_empty_orbital": {"eV": 4.91, "percent_on_the_guest": 1}}, "-1": {"nearest_atoms_Å": {"O": [1.22, 1.28, 1.32, 2.56], "Nb": [2.93]}, "guest_off_its_site_Å": 1.2, "largest_move_of_a_host_atom_Å": 0.49, "the_cell's_moment_μB": 0, "highest_filled_orbital": {"eV": -0.12, "percent_on_the_guest": 0}, "lowest_empty_orbital": {"eV": 5.01, "percent_on_the_guest": 1}}}}}, "structure": {"host": {"relaxed_in": "r²SCAN", "relaxed_by": "our DFT code", "cell": {"a": 12.795, "b": 4.893, "c": 5.577, "beta": 104.55}, "sites": [["Nb", "8f", 0.1403, 0.2423, 0.2512], ["O", "4e", 0, 0.1056, 0.25], ["O", "8f", 0.1099, 0.4453, 0.9734], ["O", "8f", 0.2055, 0.07, 0.6279]], "starting_structure": "a measured one from the Crystallography Open Database"}, "defect_in_r²SCAN": {"supercell_vectors_Å": [[6.397, -7.339, 0.03], [-7.823, -2.446, 5.362], [-4.971, -7.339, -5.421]], "the_16_nearest_atoms_from_the_guest_by_charge_Å": {"+3": [["O", -0.83, -0.59, -0.78], ["O", 0.08, 1.29, 0.02], ["O", 0.79, -0.72, 0.75], ["O", 1.46, -0.24, -2.17], ["O", -0.58, 0.88, 2.56], ["O", 1.61, -1.43, -1.89], ["O", -1.7, -1.77, 1.53], ["O", 2.76, 0.91, -0.46], ["O", -2.79, 0.96, 0.23], ["Nb", 0.04, -2.65, 1.48], ["Nb", 0.18, 2.55, 1.64], ["Nb", -2.76, -0.04, -1.28], ["O", 1.97, 1.57, 2.14], ["Nb", 3.04, 0.08, 1.37], ["O", 0.12, -3.38, -0.18], ["O", -1.95, 1.42, -2.46]], "-1": [["O", 0.6, 0.23, -1.07], ["O", 0.1, 0.77, 1.06], ["O", -0.8, -1.05, 0.12], ["O", -2.14, 0.81, -1.04], ["O", 2.76, 0.15, 0.93], ["Nb", -2.82, -0.78, 0.11], ["O", 1.12, -1.62, 2.34], ["O", 1.93, -2.48, -0.65], ["O", 1.85, 2.58, -0.5], ["O", -2.81, 0.18, 1.66], ["Nb", 0.11, 1.7, 2.83], ["Nb", 1.55, 1.73, -2.49], ["O", -0.24, 2.41, -2.53], ["O", -0.28, -2.39, -2.56], ["O", -1.0, 3.38, 0.06], ["Nb", -2.06, 1.74, -2.6]]}}}, "notes": {"on all the methods": ["Charges from +3 to −1 were calculated, in a supercell of 70 atoms whose images lie 9.7 Å apart. There, at one mean-value k-point, away from Γ, VASP relaxed 100 defect structures with PBEsol, and then, with r²SCAN, the best at each charge that the defect held. A relaxation stops, often at its first step in the second functional, once it is predicted to gain under 4 meV more in the first or 8 meV in the second (16 after its first step), and that gain is counted. One that runs out of steps may have up to 50 meV left. The size correction (after Kumagai and Oba) uses a static permittivity of 17 to 58 by axis. Of the structures in PBEsol, 36 began from random distortions, at charges of +3, +2 and −1, and five of these came to no usable end. Where PBEsol left other forms near the best there, the lowest few were relaxed in r²SCAN too. Last, six in PBEsol began from the best structure of a nearby charge. That stage, with its finds carried to nearby charges, lowered the first supercell's own state by 0.53 eV at −1.", "The search didn't go past a charge of +3, at which two O are bonded to each other. Such a state can often take a further hole, so a higher charge may be stable.", "Only the nearest neighbours are listed, so longer bonds may be left out.", "Every value leaves out spin–orbit coupling, which in r²SCAN hardly changes the host's gap.", "The host was relaxed with its symmetry kept. On a coarser k-mesh that both codes took, VASP's gap with the supercell's PAW files differs from our DFT code's in HSE06 by −0.085 eV (−2.1%), and in DD-RSH-CAM by −0.088 eV (−1.8%). The conduction-band bottom is set by our DFT code's gap, so depths below it from VASP's cells would change by as much against VASP's own.", "DD-RSH-CAM's share of exact exchange comes from the electronic permittivity in r²SCAN, and wasn't made self-consistent. Fitted to the screening in the random-phase approximation on r²SCAN's bands, its inverse range is 1.41 Å⁻¹.", "The search can still miss a lower structure. In 91 settled defects of a random sample, twelve further random starting structures at each charge that they held lowered the least energy at some Fermi level by over 0.1 eV in 11, in r²SCAN's first supercell. The median of those falls was 0.4 eV (17% of the gap), and the largest 1.9 eV. Counting unstable charges too, 27 of 424 states fell by over 0.1 eV. This record's values include no such further random structures.", "To scale any error here, 0.1 eV is 2.5% of this crystal's gap in HSE06. The tests and other runs of ours that the methods' notes cite mostly used earlier builds of the programs."], "on r²SCAN": ["Aligned by the mean electrostatic potential, HSE06's valence-band top lies 0.70 eV below r²SCAN's, and its conduction-band bottom 0.35 eV above r²SCAN's, whose gap is 3.01 eV with the supercell's settings. Unless it is said below, a deep level stays put while those edges move, so its depth changes by that edge's shift.", "With r²SCAN, VASP also relaxed the states that are stable or nearly so in a larger supercell, of 168 atoms whose images lie 12.8 Å apart, and corrected them likewise. That changed their energies by +0.36 eV at +3, +0.14 eV at +2, −0.02 eV at +1, −0.03 eV at 0 and +0.03 eV at −1. The results include those changes, while the structures are the first cell's. Any other charge takes the change of the nearest one that was repeated. Counting from the valence-band top, the first cell alone gave (+3/−1) at 1.71 eV.", "The level (+3/−1) takes more than one electron at once (negative U), and there the charge +2 lies 0.34 eV higher, +1 lies 0.58 eV higher and 0 lies 0.68 eV higher with its hole self-trapped (and its self-interaction taken out).", "At a charge of −1, it has 3 O at 1.25 to 1.32 Å, where Nb had 5 O at 1.80 to 2.13 Å (of which 2 O are now 2.92 to 3.21 Å away), and lies 1.1 Å off the site. At a charge of +3, with two unpaired electrons and 93% of the atoms' spin on two O, it has 3 O at 1.30 Å, where Nb had 5 O at 1.80 to 2.13 Å (of which 3 O are now 2.63 to 2.94 Å away), and lies 1.5 Å off the site, and one O atom has moved 1.4 Å off its site, and two O have formed a bond of 1.23 Å.", "At a charge of +1 it or the atoms near it can rearrange, but the best such structure that was found misses being stable by 0.58 eV where it comes nearest: it has 3 O at 1.26 to 1.34 Å, where Nb had 5 O at 1.80 to 2.13 Å (of which 2 O are now 2.82 to 2.90 Å away), and lies 1.0 Å off the site, and 2 O atoms have moved 0.7 to 0.8 Å off their sites, and two O have formed a bond of 1.42 Å.", "These further numbers aren't settled. The distortion that traps the hole costs 1.30 eV, so that its light would peak at 1.82 eV.", "With the Fermi level at the valence-band top, the formation energy is 3.46 eV at a charge of 0. By these runs that charge is never stable.", "O₂ is taken as no richer than at 1000 K and 1 bar, and all else is at 0 K. With the Fermi level less than 0.71 eV above the valence-band top its energy is below zero, so it would form until it had pushed the Fermi level back.", "In such a compound of Nb, HSE06's gap may be too wide as well as too narrow, and the levels' depths err with it. The edges' error also passes into the formation energies of charged states, and of those with a shallow or localised carrier.", "At a charge of +3, some of the holes are in a bond between the host's own O atoms. In r²SCAN the lowest such bond that we found in the perfect crystal, calculated likewise, has its own level (+2/0) 0.82 eV above the valence-band top.", "The chemical potentials rest on energies at 0 K in r²SCAN, by our DFT code, of the elements, the host and any competing phases, each relaxed within its symmetry and searched for lower magnetic states in small cells. Those phases were picked from lists of known and predicted crystals by earlier calculations and learned potentials' estimates, so one may have been missed. Unmeasured cells that seem to be only the host with a little of the guest weren't counted.", "The potentials depend on a compound that is made of molecules, and is counted as a solid at 0 K. If it's a gas in a real growth, the defect's cost could differ by an eV or more.", "Between the charges +3 and −1 this C's Bader charge changes by only 0.01 e, so the carriers that make that difference probably lie mostly on the host's atoms."], "on HSE06": ["Our DFT code then relaxed the perfect cell and six of the defect's structures in HSE06, on the same lattice. The perfect cell's atoms moved by up to 0.11 Å, which gained 1.05 eV, and the defect's structures were given the same moves beforehand. The valence-band top and the gap of 4.08 eV are HSE06's by our DFT code for the crystal's own cell, whose atoms were relaxed likewise, but on a k-mesh and with its symmetry kept. That widened the gap by 0.02 eV.", "At each structure's end our DFT code searched for a lower electronic state, with the net spin free. The atoms were held in that search, so it can miss a state that is lower only once they have moved. For the states that count it found none more than 0.03 eV lower.", "With r²SCAN, VASP also relaxed the states that are stable or nearly so in a larger supercell, of 168 atoms whose images lie 12.8 Å apart, and corrected them likewise. That changed their energies by +0.36 eV at +3, +0.14 eV at +2, −0.02 eV at +1, −0.03 eV at 0 and +0.03 eV at −1. HSE06 wasn't run in that cell, and its energies at those charges are given the same changes. Any other charge takes the change of the nearest one that was repeated.", "As the Fermi level rises through the gap, the defect's charge goes from +3 to −1. (+3/−1) lies 1.73 eV above the valence-band top and 2.35 eV below the conduction-band bottom. It takes more than one electron at once (negative U), and there the charge +2 lies 0.30 eV higher, +1 lies 0.99 eV higher and 0 lies 0.89 eV higher.", "Counting from the valence-band top, the study from r²SCAN's energies, in HSE06's gap of 4.06 eV on r²SCAN's structure, has (+3/−1) at 1.63 eV.", "At a charge of −1, it has 3 O at 1.23 to 1.33 Å, where Nb had 5 O at 1.76 to 2.13 Å (of which 2 O are now 3.02 to 3.32 Å away), and lies 1.2 Å off the site. At a charge of +3, with two unpaired electrons and 94% of the atoms' spin on two O, it has 3 O at 1.27 to 1.30 Å, where Nb had 5 O at 1.76 to 2.13 Å (of which 3 O are now 2.61 to 3.10 Å away), and lies 1.6 Å off the site, and one O atom has moved 1.4 Å off its site, and two O have formed a bond of 1.19 Å.", "The defect's own relaxation in HSE06 gained 0.19 eV at +3, 0.17 eV at +2, 0.13 eV at +1, 0.28 eV at 0 and 0.20 eV at −1.", "In such a compound of Nb, HSE06's gap may be too wide as well as too narrow, and the levels' depths err with it.", "The search can miss holes that are trapped on separate anions, and the hybrid was given a further start for them only where its notes say so, on one choice of atoms. So a state with several holes may lie lower than any here, by some tenths of an eV or more, which would move or add levels on the valence band's side.", "At a charge of +3, some of the holes are in a bond between the host's own O atoms. In HSE06 the lowest such bond that we found in the perfect crystal, calculated likewise, has its own level (+2/0) 0.92 eV above the valence-band top."], "on DD-RSH-CAM": ["Our DFT code then relaxed the perfect cell and six of the defect's structures in DD-RSH-CAM, on the same lattice. The perfect cell's atoms moved by up to 0.15 Å, which gained 1.88 eV, and the defect's structures were given the same moves beforehand. The valence-band top and the gap of 4.82 eV are DD-RSH-CAM's by our DFT code for the crystal's own cell, whose atoms were relaxed likewise, but on a k-mesh and with its symmetry kept. That hardly changed the gap. DD-RSH-CAM's share of exact exchange falls from 100% at short range to 18% at long range, which is the inverse of the crystal's electronic permittivity, and is half way between at 0.3 Å. Where a band edge is made of d levels whose shell isn't full, DD-RSH-CAM's gap can be far too wide: by 1 to 3 eV in the monoxides from MnO to NiO (Liu et al., 2020, J. Phys.: Condens. Matter 32, 015502). In our tests it is 0.7 eV too wide in TiO₂, whose shell is empty, and in LiCoO₂, whose cobalt has no moment, it is 6.5 eV where HSE06 gives 4.2.", "At each structure's end our DFT code searched for a lower electronic state, with the net spin free. The atoms were held in that search, so it can miss a state that is lower only once they have moved. For the states that count it found none more than 0.03 eV lower.", "With r²SCAN, VASP also relaxed the states that are stable or nearly so in a larger supercell, of 168 atoms whose images lie 12.8 Å apart, and corrected them likewise. That changed their energies by +0.36 eV at +3, +0.14 eV at +2, −0.02 eV at +1, −0.03 eV at 0 and +0.03 eV at −1. DD-RSH-CAM wasn't run in that cell, and its energies at those charges are given the same changes. Any other charge takes the change of the nearest one that was repeated.", "As the Fermi level rises through the gap, the defect's charge goes from +3 to −1. (+3/−1) lies 2.39 eV above the valence-band top and 2.42 eV below the conduction-band bottom. It takes more than one electron at once (negative U), and there the charge +2 lies 0.31 eV higher, +1 lies 1.33 eV higher and 0 lies 0.73 eV higher.", "Counting from the valence-band top, the study from r²SCAN's energies, in HSE06's gap of 4.1 eV, has (+3/−1) at 1.63 eV. That puts (+3/−1) 2.43 eV below HSE06's conduction-band bottom.", "At a charge of −1, it has 3 O at 1.22 to 1.32 Å, where Nb had 5 O at 1.75 to 2.12 Å (of which 2 O are now 3.06 to 3.38 Å away), and lies 1.2 Å off the site. At a charge of +3, with two unpaired electrons and 95% of the atoms' spin on two O, it has 3 O at 1.26 to 1.28 Å, where Nb had 5 O at 1.75 to 2.12 Å (of which 3 O are now 2.62 to 3.18 Å away), and lies 1.6 Å off the site, and one O atom has moved 1.4 Å off its site, and two O have formed a bond of 1.17 Å.", "The defect's own relaxation in DD-RSH-CAM gained 0.33 eV at +3, 0.31 eV at +2, 0.25 eV at +1, 0.51 eV at 0 and 0.35 eV at −1.", "The search can miss holes that are trapped on separate anions, and the hybrid was given a further start for them only where its notes say so, on one choice of atoms. So a state with several holes may lie lower than any here, by some tenths of an eV or more, which would move or add levels on the valence band's side.", "At a charge of +3, some of the holes are in a bond between the host's own O atoms. In DD-RSH-CAM the lowest such bond that we found in the perfect crystal, calculated likewise, has its own level (+2/0) 1.52 eV above the valence-band top."]}, "run_times": ["HSE06 single point, with a search for lower states, in our DFT code (70 atoms): 700 s on 8 vCPUs (Intel Xeon).", "HSE06 relaxation, with a search for lower states, in our DFT code, 7 runs (70 atoms): 254 to 1,606 s each on 8 vCPUs (AMD EPYC, Intel Xeon).", "HSE06 band edges of the host in our DFT code (14 atoms): 23 s on 16 vCPUs (AMD EPYC).", "HSE06 relaxation of the host's own cell in our DFT code (14 atoms): 71 s on 8 vCPUs (AMD EPYC).", "HSE06 band edges of the host in our DFT code (14 atoms): 105 s on 8 vCPUs (Intel Xeon).", "DD-RSH-CAM single point, with a search for lower states, in our DFT code (70 atoms): 759 s on 8 vCPUs (Intel Xeon).", "DD-RSH-CAM relaxation, with a search for lower states, in our DFT code, 7 runs (70 atoms): 826 to 3,660 s each on 8 vCPUs (AMD EPYC, Intel Xeon).", "DD-RSH-CAM band edges of the host in our DFT code (14 atoms): 26 s on 16 vCPUs (AMD EPYC).", "DD-RSH-CAM relaxation of the host's own cell in our DFT code (14 atoms): 243 s on 8 vCPUs (Intel Xeon).", "DD-RSH-CAM band edges of the host in our DFT code (14 atoms): 176 s on 8 vCPUs (Intel Xeon).", "HSE06 single point of a reference in our DFT code, 2 runs (1 to 4 atoms): 20 to 24 s each on 8 vCPUs (AMD EPYC).", "r²SCAN single point, with a search for lower states, in our DFT code, 3 runs (70 atoms): 82 to 102 s each on 8 vCPUs (AMD EPYC, Intel Xeon).", "r²SCAN single point of a reference in our DFT code, 2 runs (1 to 4 atoms): 4 to 5 s each on 8 vCPUs (AMD EPYC)."]}